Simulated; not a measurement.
{"formula": "BaZnS2", "space_group": "Pnma", "property": "dielectric response", "method": {"name": "r²SCAN perturbation theory for the field, and r²SCAN+rVV10 finite displacements for the vibrations, at 0 K", "program": "dft", "known_error": "In our tests against measurements, in r²SCAN, electronic permittivities of main-group and closed-shell compounds were typically 4% too high (65 crystals), and static ones under 20 were 4% off (85, mostly measured at room temperature)."}, "notes": ["The indices and the reflectance, at normal incidence, hold well below the gap and above the vibrations, and the polarisability is by Clausius and Mossotti's relation. A single permittivity is a mean over directions, and the single index and the reflectance follow from the mean electronic permittivity. The principal indices are listed lowest first, and the birefringence is their spread.", "Tensors have x along a and y in the plane of a and b, and a Born tensor is that of the atom at its site's listed position, with a row for each direction of the field. An element's sites are numbered in the structure's order.", "The listed frequencies are harmonic, at Γ and transverse, with each degenerate set given once. Stability away from Γ wasn't calculated.", "The remaining notes are on the crystal's structure and ground state.", "The gap in r²SCAN+rVV10 is typically 20 to 30% too narrow, by our tests."], "caution": "The crystal's structure or ground state is in some doubt; see the notes after the results.", "structure": {"cell": {"a": 6.902, "b": 4.039, "c": 14.759}, "sites": [["Ba", "4c", 0.0511, 0.25, 0.1559], ["Zn", "4c", 0.3909, 0.25, 0.9362], ["S", "4c", 0.2206, 0.25, 0.5179], ["S", "4c", 0.2723, 0.25, 0.7955]], "relaxed_in": "r²SCAN+rVV10", "starting_structure": "a calculated one from the Alexandria database"}, "values": {"static_permittivity": 11.3, "electronic_permittivity": 4.84, "ionic_permittivity": 6.45, "refractive_index": 2.2, "principal_refractive_indices": [2.175, 2.176, 2.251], "birefringence": 0.075, "reflectance_below_the_gap": 0.141, "electronic_polarisability_Å3_per_formula_unit": 13.8, "static_permittivity_tensor": [[11.0, 0, 0], [0, 13.7, 0], [0, 0, 9.14]], "electronic_permittivity_tensor": [[4.73, 0, 0], [0, 5.07, 0], [0, 0, 4.73]], "born_charges_e": [{"site": "Ba", "mean": 2.65, "tensor": [[2.75, 0, -0.04], [0, 2.77, 0], [0.22, 0, 2.42]]}, {"site": "Zn", "mean": 1.88, "tensor": [[1.59, 0, 0.41], [0, 2.15, 0], [0.42, 0, 1.89]]}, {"site": "S1", "mean": -2.33, "tensor": [[-2.35, 0, -0.08], [0, -2.72, 0], [-0.06, 0, -1.92]]}, {"site": "S2", "mean": -2.19, "tensor": [[-1.99, 0, 0.24], [0, -2.2, 0], [0.18, 0, -2.39]]}], "infrared_active_frequencies_cm-1": [57, 71, 74, 88, 106, 108, 117, 169, 194, 197, 219, 236, 242, 247, 260, 339, 351], "permittivity_that_each_adds": [0.02, 0.09, 0.55, 0.05, 0.32, 0.57, 0.06, 2.69, 0.1, 0.63, 0.52, 0.52, 0.01, 0.06, 0.02, 0.23, 0.01], "other_optical_frequencies_cm-1": [44, 51, 51, 67, 81, 83, 85, 92, 92, 92, 96, 108, 137, 143, 160, 169, 181, 186, 187, 203, 209, 211, 213, 242, 285, 286, 351, 371], "highest_polar_longitudinal_frequency_cm-1": 370}, "ground_state": {"method": "r²SCAN+rVV10", "program": "dft", "energy_above_hull_meV_per_atom": 64, "magnetic_order": "none"}, "notes_on_the_results": {"notes": ["Of the 6.45 that the ions add to the mean permittivity, 2.69 comes from the vibration at 169 cm⁻¹ (kinetic energy 78% S, 12% Zn and 10% Ba), 0.63 from that at 197 cm⁻¹ (88% S and 10% Ba) and 0.57 from that at 108 cm⁻¹ (44% Ba, 37% Zn and 19% S). The lowest vibration that adds 0.1 or more is at 74 cm⁻¹ (47% Zn, 31% S and 22% Ba), and adds 0.55. The polar vibrations' mean frequency, weighted by what each adds and taken over inverse squares, is 137 cm⁻¹.", "The lowest optical vibration's kinetic energy is 83% Ba and 15% S, and the highest one's 73% S and 26% Zn.", "The structure's symmetry forbids piezoelectricity.", "The remaining notes are on the crystal's structure and ground state.", "Another structure of this formula, one from OQMD in space group Pnma too but with its atoms arranged differently, lies 37 meV per atom below the crystal."]}, "run_times": {"this_property": ["r²SCAN+rVV10 finite-difference Γ-point phonons with their ground state (16 atoms, 48 k-points): 2.8 min on 16 vCPUs (Intel Xeon).", "r²SCAN DFPT permittivity and Born charges with their ground state (16 atoms, 48 k-points, further k-points of its own for the field's response): 32 s on 16 vCPUs (Intel Xeon).", "Together these used 53 vCPU-minutes."]}}